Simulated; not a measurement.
{"formula": "Mg7Ag2Au2", "space_group": "Imm2", "property": "Mössbauer parameters", "of": {"nucleus": "197Au"}, "method": {"name": "r²SCAN", "program": "dft", "known_error": "Those of linear gold(I) were 11 to 38% too small, and those of square-planar gold(III) up to 1.9 mm/s off, most of all where the measured one is near zero."}, "notes": ["Spin–orbit coupling is left out, which can move the gradients at and beside Au. In our tests it moved some heavy elements' by next to nothing, and Bi's in Bi₂Se₃ by over half.", "Where the asymmetry is near 1, the signs and Vzz's axis say little.", "The line was fitted to shifts from −1.47 to +2.45 mm/s, so one outside that range may be further off."], "structure": {"cell": {"a": 4.505, "b": 12.393, "c": 7.522}, "sites": [["Mg", "2a", 0, 0, 0], ["Mg", "4d", 0, 0.1393, 0.3455], ["Mg", "4d", 0, 0.3346, 0.5741], ["Mg", "4d", 0, 0.3588, 0.1522], ["Ag", "2a", 0, 0, 0.6323], ["Ag", "2b", 0, 0.5, 0.8342], ["Au", "4d", 0, 0.2057, 0.8711]], "relaxed_in": "r²SCAN", "starting_structure": "a calculated one from the Alexandria database"}, "values": {"sites": {"Au": {"isomer_shift_mm_per_s": null, "quadrupole_splitting_mm_per_s": 0.63, "Vzz_1e21_V_per_m2": 5.34, "asymmetry": 0.83, "Vzz_axis": "at 57° to its shortest bond (to Mg)"}}}, "ground_state": {"method": "r²SCAN", "program": "dft", "energy_above_hull_meV_per_atom": 25, "magnetic_order": "none"}, "notes_on_the_results": {"notes": ["The parameters are for atoms at rest. Velocities are for the γ ray of 77.3 keV. The splitting has the sign of eQVzz, for the ground level's tabulated quadrupole moment Q of +547 mb (Stone, IAEA, INDC(NDS)-0833, 2021).", "At Au the isomer shift comes out as +5.09 mm/s.", "At Au, a coarser mesh of k-points changes the quadrupole splitting by 0.10 mm/s.", "By Löwdin's projections in the DFT code, Au's d orbitals hold 9.82 electrons, and dxy + dx²−y² − (dxz + dyz)/2 − dz² is 0.00, with z along the axis of Vzz. These counts move charge from anions to cations, so they compare only between sites with like neighbours, and to about 0.03 electron. A positive imbalance makes Vzz more positive, but uneven p orbitals, which aren't counted, often outweigh it.", "The isomer shift is against a source in Pt, from the density at the nucleus by a straight line that is fitted to the measured shifts of 12 sites. It misses those by nearly a fifth of their range, so the shift isn't given as a value."]}, "run_times": {"this_property": ["r²SCAN single point with electric field gradients (11 atoms, 960 k-points): 2.6 min on 4 vCPUs (Intel Xeon).", "r²SCAN single point with electric field gradients on a coarser k-mesh as a check (11 atoms, 480 k-points): 32 s on 4 vCPUs (Intel Xeon).", "r²SCAN single point (11 atoms, 480 k-points): 22 s on 16 vCPUs (AMD EPYC).", "Together these used 18 vCPU-minutes."]}}